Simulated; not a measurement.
{"formula": "NiP2O7", "space_group": "R-3", "property": "orbital make-up of the electronic states", "method": {"name": "r²SCAN+U (U = 2.4 eV on Ni), with Löwdin's projections of the states", "program": "our DFT code", "known_error": "In our tests on eleven compounds of Cr to Ni, VASP's U, which acts on other orbitals than our DFT code's, gave the d states 1 to 9 points more of the valence edge, in one made the lowest empty state another band's, and moved the d states' centre up by up to 0.4 eV and the anion's p down by up to 0.6 in the five where those were compared, while another choice of orbitals often changes a share by 10 to 60% of itself."}, "notes": ["Our DFT code projects the states on free atoms' orbitals, made orthogonal by Löwdin's method, and our own script averages over energy, so counts and shares are approximate.", "A shell's centre is the mean energy of the middle 80% of its filled states, over all its element's atoms, and its marks are the means around their 10% and 90% points. Its count includes its share of the bonds, so a formally empty shell has one too.", "What a shell has below the lowest energy that is counted, as in the 2s bands of N, O and F, is left out, so its count can be short.", "Energies are from the valence-band top, and states are counted down to −12 eV. A shell may have gaps between its marks, so its centre is a mean and needn't be a level. Weight in a distant band can pull a mark far out, and the centre too.", "The U lowers the filled states of the shell that it acts on and raises the empty ones, so these figures depend on its size.", "The shares of the highest filled and the lowest empty state are means over any states that are degenerate with them. Those within 0.3 eV can differ, since a flatter band nearby can outweigh that state.", "The rest of the states lies in shells that aren't named, such as most elements' outer s, or in no orbital, as between the atoms. Most metals' empty p shells aren't projected on, so their neighbours' counts and shares take in part of that weight.", "The remaining notes are on the crystal's structure and ground state.", "In a compound of low-spin Fe, Co or Ni without moments, the gap in r²SCAN+U can be too wide as well as too narrow."], "caution": "The crystal's structure or ground state is in some doubt; see the notes after the results.", "values": {"filled_shells": {"Ni 3d": {"electrons_per_atom": 7.9, "centre_eV": -3.89, "lower_mark_eV": -6.1, "upper_mark_eV": -1.4}, "P 3p": {"electrons_per_atom": 1.1, "centre_eV": -5.31, "lower_mark_eV": -9.4, "upper_mark_eV": -2.0}, "O 2p": {"electrons_per_atom": 4.9, "centre_eV": -2.9, "lower_mark_eV": -7.0, "upper_mark_eV": -0.4}}, "shares_within_0.3_eV_of_the_valence_band_top_percent": {"O 2p": 93, "Ni 3d": 5, "P 3p": 1, "the rest": 2}, "shares_within_0.3_eV_of_the_conduction_band_bottom_percent": {"Ni 3d": 50, "O 2p": 41, "P 3p": 2, "the rest": 7}, "shares_of_the_highest_filled_state_percent": {"O 2p": 93, "Ni 3d": 5, "P 3p": 1, "the rest": 1}, "shares_of_the_lowest_empty_state_percent": {"Ni 3d": 55, "O 2p": 35, "P 3p": 3, "the rest": 8}}, "structure": {"cell": {"a": 4.679, "c": 18.351}, "sites": [["Ni", "3a", 0, 0, 0], ["P", "6c", 0, 0, 0.4143], ["O", "3b", 0, 0, 0.5], ["O", "18f", 0.0024, 0.3693, 0.2733]], "relaxed_in": "r²SCAN+U (U = 2.4 eV on Ni)", "starting_structure": "a calculated one from the Alexandria database"}, "ground_state": {"method": "r²SCAN+U", "program": "our DFT code", "energy_above_hull_meV_per_atom": 189, "magnetic_order": "none", "kind_of_order_is_decided_in_this_method": false}, "notes_on_the_results": {"notes": ["The remaining notes are on the crystal's structure and ground state.", "The crystal's relaxation began in space group P-1 with 20 atoms in the primitive cell, and ended within 0.03 Å of the higher symmetry of space group R-3.", "A rougher run with a net moment of 2 μB held in the primitive cell lay 143 meV per atom lower, so a state with moments probably lies lower."]}, "run_times": {"this_property": ["Our DFT code, r²SCAN+U single point with density of states (20 atoms, 96 k-points, 864-point k-mesh for the density of states): 61 s on 16 vCPUs (AMD EPYC)."]}}